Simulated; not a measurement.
{"material": "P3₂21 SiO₂(01-11) on P6₃/mmc Co(10-11), which rearranged", "what": "A dielectric film's permittivity, and the inverse capacitance of its ideal interface, calculated in r²SCAN+rVV10", "check_against_measurements": "The interface capacitance from this method failed its check against measurements, so it is only an ideal, abrupt interface's and shouldn't be taken for a real device's. On six measured capacitors it did worse than guessing, being about 60 m²/F too low for two of amorphous Al₂O₃, for which sapphire stood in, and from 7 too low to 9 too high for the others. The permittivities were far better than guessing, but also missed the bars that were set beforehand: the static one through a few crystals with soft modes, and the electronic one narrowly.", "cell": {"method": "Both lattices are from r²SCAN+rVV10 in VASP, and the electrode is strained to fit the film. This is the pair's smallest fit, whose faces needn't be those that would grow. The learned potential PET-MAD, with D3's dispersion, relaxed 32 placings and chose the endings and how the two lie. The potential has no spin, so it held the electrode rigid, with stand-ins for any Fe or Co. r²SCAN+rVV10 in our DFT code then relaxed the stack to 0.01 eV/Å, within any symmetry that it nearly had, and with the electrode's last 3 Å held where that potential left it. In DFT the electrode started as a ferromagnet. It wasn't searched for unstable modes, and nothing tests whether the two would react.", "film": {"bulk_lattice_lengths_A": [4.874, 4.874, 5.383], "atoms": 126, "thickness_between_outer_atoms_A": 21.8, "plane_at_the_interface_before_relaxing": "2 O"}, "electrode": {"bulk_lattice_lengths_A": [2.466, 2.466, 4.003], "atoms": 72, "thickness_between_outer_atoms_A": 9.9, "plane_at_the_interface_before_relaxing": "12 Co", "strain_in_the_plane": "+4.3% and −4.8%"}, "shortest_distance_across": "1.96 Å, from the electrode's Co to the film's O"}, "warnings": ["Some of these results are doubtful; see the notes after them."], "with_frozen_ions": {"method": "r²SCAN+rVV10, with electrons and then holes drawn in by a charged sheet over the film. The ions are frozen.", "program": "our DFT code", "no_value": "The gate changed the filling of the film's own levels by more than our limit, which is 2% of the added carriers, with both electrons and holes. That says nothing of a real stack's leakage, since this functional's gaps are too narrow and the levels may belong to the film's cut faces."}, "bulk_crystal": {"method": "The dielectric response of the film's bulk crystal in r²SCAN+rVV10, along the film's normal, at 0 K and in a fixed cell", "program": "our DFT code", "known_error": "Against measurements, the electronic value was 5% too high on average (41 crystals). The static one was a median of 5% off (43), but up to 60% too high where a mode is soft, and over three times too high in rutile.", "pressure_at_this_lattice_GPa": -0.2, "static_permittivity": 4.59, "electronic_permittivity": 2.44}, "structure": {"about": "As relaxed above. The first 126 atoms are the film's.", "cell_in_the_plane_A": [[4.874, 0.0], [0.0, 13.681]], "symbols": "O Si O O Si O O Si O O Si O O Si O O Si O O Si O O Si O O Si O O Si O O Si O O Si O O Si O O Si O O Si O O Si O O Si O O Si O O Si O O Si O O Si O O Si O O Si O O Si O O Si O O Si O O Si O O Si O O Si O O Si O O Si O O Si O O Si O O Si O O Si O O Si O O Si O O Si O O Si O O Si O O Si O O Si O Co Co Co Co Co Co Co Co Co Co Co Co Co Co Co Co Co Co Co Co Co Co Co Co Co Co Co Co Co Co Co Co Co Co Co Co Co Co Co Co Co Co Co Co Co Co Co Co Co Co Co Co Co Co Co Co Co Co Co Co Co Co Co Co Co Co Co Co Co Co Co Co", "positions_A": "4.59 1.84 39.34; 2.31 3.74 37.57; 5.17 6.67 38.67; 3.27 4.81 38.23; 3.69 1.15 38.33; 5.68 4.19 37.68; 2.59 2.20 37.54; 4.69 5.46 37.79; 4.44 0.56 36.94; 4.48 5.86 36.21; 4.51 1.02 35.43; 2.63 4.03 35.62; 5.53 2.28 35.22; 3.53 5.38 35.04; 3.13 1.51 34.75; 2.54 6.55 34.56; 2.09 2.70 34.67; 4.38 4.90 33.76; 1.98 3.22 33.14; 4.51 5.36 32.20; 5.09 1.51 32.16; 5.51 6.62 32.04; 1.12 2.81 31.82; 3.07 5.77 31.63; 5.06 4.07 31.41; 2.08 7.03 31.42; 2.10 2.51 30.58; 2.00 7.35 29.85; 2.09 2.83 28.99; 5.06 5.78 28.84; 3.04 4.10 28.69; 1.11 7.07 28.53; 5.48 3.17 28.48; 2.61 1.51 28.22; 4.52 4.43 28.14; 2.06 6.81 27.26; 4.49 4.67 26.54; 2.09 7.05 25.65; 2.62 3.13 25.54; 5.49 1.46 25.31; 3.56 4.41 25.25; 5.49 7.38 25.10; 2.63 5.70 24.96; 2.10 1.81 24.77; 4.50 4.15 23.98; 2.11 2.09 23.18; 4.52 4.45 22.39; 2.64 7.41 22.33; 5.48 5.73 22.14; 1.12 1.84 21.92; 3.05 4.81 21.86; 5.07 3.13 21.65; 2.08 6.08 21.59; 1.95 1.54 20.57; 2.03 6.42 20.02; 2.21 1.81 19.00; 5.20 4.70 18.98; 3.32 2.96 18.86; 1.23 6.00 18.69; 5.74 2.25 18.19; 5.12 7.26 18.28; 4.62 3.50 18.00; 2.29 5.77 17.51; 2.15 8.68 39.34; 4.75 10.58 37.57; 2.73 13.51 38.67; 5.70 11.65 38.23; 1.25 7.99 38.33; 3.25 11.03 37.68; 5.03 9.04 37.54; 2.25 12.30 37.79; 2.01 7.40 36.94; 2.04 12.70 36.21; 2.08 7.86 35.43; 5.07 10.87 35.62; 3.09 9.12 35.22; 1.09 12.22 35.04; 5.57 8.35 34.75; 4.98 13.39 34.56; 4.52 9.54 34.67; 1.94 11.74 33.76; 4.42 10.06 33.14; 2.08 12.20 32.20; 2.65 8.35 32.16; 3.08 13.46 32.04; 3.56 9.65 31.82; 5.51 12.61 31.63; 2.62 10.91 31.41; 4.52 13.87 31.42; 4.54 9.35 30.58; 4.44 14.19 29.84; 4.53 9.67 28.99; 2.62 12.62 28.84; 5.48 10.94 28.69; 3.55 13.91 28.53; 3.04 10.01 28.48; 5.05 8.35 28.22; 2.08 11.27 28.14; 4.50 13.66 27.26; 2.05 11.51 26.54; 4.53 13.89 25.65; 5.06 9.97 25.54; 3.06 8.30 25.32; 1.12 11.26 25.25; 3.05 14.22 25.10; 5.06 12.54 24.96; 4.54 8.65 24.77; 2.07 10.99 23.98; 4.54 8.93 23.18; 2.09 11.29 22.39; 5.07 14.25 22.33; 3.05 12.57 22.14; 3.56 8.68 21.92; 5.48 11.65 21.86; 2.63 9.97 21.65; 4.52 12.92 21.59; 4.39 8.37 20.57; 4.47 13.26 20.02; 4.64 8.65 19.00; 2.76 11.54 18.99; 5.76 9.80 18.86; 3.67 12.84 18.69; 3.30 9.09 18.20; 2.69 14.10 18.28; 2.18 10.35 18.00; 4.72 12.61 17.50; 2.70 1.30 6.00; 2.92 3.75 6.31; 1.57 2.31 7.89; 1.79 4.76 8.20; 2.76 3.44 9.94; 3.40 5.80 10.09; 1.86 4.61 11.96; 3.46 2.36 12.02; 3.48 5.77 13.98; 2.64 3.51 13.96; 3.46 2.38 15.86; 4.34 4.53 15.88; 1.89 5.86 6.00; 2.11 8.31 6.31; 0.76 6.87 7.89; 0.98 9.32 8.20; 1.94 8.00 9.94; 2.59 10.36 10.08; 1.05 9.17 11.97; 2.63 6.92 12.01; 2.67 10.31 13.91; 1.84 8.03 14.01; 2.67 6.90 15.95; 3.46 9.18 15.93; 1.08 10.42 6.00; 1.30 12.87 6.31; 4.82 11.43 7.89; 0.17 0.20 8.20; 1.13 12.56 9.94; 1.79 1.23 10.09; 0.24 13.73 11.97; 1.82 11.48 12.01; 1.84 1.21 13.97; 1.05 12.62 13.99; 1.91 11.36 15.88; 2.62 13.77 15.87; 0.26 1.30 6.00; 0.48 3.75 6.31; 4.01 2.31 7.89; 4.23 4.76 8.20; 0.32 3.44 9.94; 0.96 5.79 10.09; 4.29 4.61 11.97; 1.02 2.35 12.00; 1.04 5.75 13.97; 5.10 3.48 13.93; 1.03 2.34 15.93; 1.83 4.62 15.93; 4.33 5.86 6.00; 4.54 8.31 6.31; 3.20 6.87 7.89; 3.42 9.32 8.20; 4.38 8.00 9.94; 5.03 10.35 10.08; 3.49 9.16 11.95; 5.08 6.92 12.02; 5.08 10.34 13.95; 4.27 8.07 13.97; 5.06 6.94 15.86; 5.89 9.22 15.86; 3.51 10.42 6.00; 3.73 12.87 6.31; 2.39 11.43 7.89; 2.60 0.20 8.20; 3.56 12.57 9.94; 4.22 1.23 10.09; 2.68 13.73 11.98; 4.27 11.49 12.01; 4.30 1.19 14.00; 3.48 12.60 13.98; 4.27 11.45 15.93; 5.11 13.74 15.95"}, "notes_on_the_results": {"warnings": ["The electrode's bonds have changed by 0.15 Å rms since it was joined, so it may no longer have the named structure."]}, "run_times": ["structure search with the learned potential PET-MAD and D3 (198 atoms): 778 s on 16 vCPUs (AMD EPYC).", "r²SCAN+rVV10 relaxation of the stack in our DFT code (198 atoms): 1,913 s on 60 vCPUs (AMD EPYC).", "r²SCAN+rVV10 gating of the stack with frozen ions in our DFT code, 2 runs (198 atoms): 1,111 to 2,252 s each on 60 vCPUs (AMD EPYC, Intel Xeon).", "r²SCAN+rVV10 dielectric response of the bulk crystal in our DFT code (9 atoms): 28 s on 16 vCPUs (AMD EPYC)."]}